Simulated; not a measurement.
{"formula": "Cu2MnTe2", "space_group": "F-43m", "property": "band gap", "method": {"name": "HSE06, without phonons or spin–orbit coupling, but for the values that name the coupling", "program": "dft", "known_error": "In our tests on 44 magnetic insulators of 3d metals, HSE06 missed the measured gap, mostly an edge of absorption, by 0.7 eV on average, and was usually too wide."}, "notes": ["Whether the gap is direct is judged in the zone of the magnetic cell, which is twice as large as the crystal's primitive cell and folds its bands.", "That is with the moments along c, and is only an estimate, since a magnet's band edges may be other states in the two methods.", "The remaining notes are on the crystal's structure and ground state.", "r²SCAN can choose the wrong magnetic order, or give one to a crystal that really has none."], "caution": "The crystal's structure or ground state is in some doubt; see the notes after the results.", "values": {"band_gap_eV": 1.52, "gap_type": "direct", "least_direct_gap_eV": 1.52, "band_gap_with_spin_orbit_eV": 1.35}, "structure": {"cell": {"a": 12.035}, "sites": [["Cu", "4a", 0, 0, 0], ["Cu", "4c", 0.25, 0.25, 0.25], ["Cu", "24f", 0.2484, 0, 0], ["Mn", "16e", 0.6259, 0.6259, 0.6259], ["Te", "16e", 0.3729, 0.3729, 0.3729], ["Te", "16e", 0.8711, 0.8711, 0.8711]], "relaxed_in": "r²SCAN", "starting_structure": "a calculated one from the Materials Project"}, "ground_state": {"method": "r²SCAN", "program": "dft", "energy_above_hull_meV_per_atom": 39, "band_gap_eV": 0.8, "band_gap_with_spin_orbit_eV": 0.63, "magnetic_order": "antiferromagnetic"}, "notes_on_the_results": {"notes": ["The gap with spin–orbit coupling is HSE06's, less the 0.17 eV that the coupling takes from the gap in r²SCAN on this structure.", "The remaining notes are on the crystal's structure and ground state.", "In its magnetic order, a distortion strains the crystal by up to 0.3% and shifts atoms by up to 0.01 Å, which is averaged out in the structure that is given.", "The ground state's band edges weren't searched for again with spin–orbit coupling, so its gap with that may be too wide."]}, "run_times": {"this_property": ["HSE06 single point with band energies (40 atoms, 4 k-points, bands at 6 k-points, spin-polarised): 3.6 min on 32 vCPUs (AMD EPYC)."]}}